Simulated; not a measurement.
{"formula": "Ti10CrSb5", "space_group": "I422", "property": "magnetic ground state among collinear orders", "method": {"name": "r²SCAN", "program": "dft", "known_error": "On metals of V to Ni other than oxides and halides in our tests, it told rightly whether a magnet has a net moment or is an antiferromagnet in 82 of 96, made strong magnets' net moments 14% too large on average, and gave moments to 13 of 22 that have no magnetic order. Its competing phases and elements may have used any of our builds. Put on one zero, their energies agreed within 0.13 meV per atom in nine of ten, but about one magnetic run in fifty ended in another state."}, "notes": ["The moments are spins alone, and a site's is that within a sphere whose radius is about 0.4 of its atom's shortest bond.", "A label such as Ti1 counts that element's sites, in the structure's order.", "The values with spin–orbit coupling rest on a further run, with no atom moved and the spins started along c. All the others leave it out.", "r²SCAN puts the magnetic metals Cr, Fe and Co too low in energy beside many of their compounds, so one that has been made can seem unstable, most of all where that element is among its competing phases.", "Plain r²SCAN's moments in the antiferromagnetic metals that we tested were about right where the measured ones are large, but 1 to 2 μB too high where those are about 2 μB or less. Plain r²SCAN also gives moments, small or large, to many metals that have no magnetic order."], "caution": "Some of these results are doubtful; see the notes after them.", "structure": {"cell": {"a": 10.49, "c": 5.283}, "sites": [["Ti", "4c", 0, 0.5, 0], ["Ti", "16k", 0.0758, 0.2198, 0.7633], ["Cr", "2a", 0, 0, 0], ["Sb", "2b", 0, 0, 0.5], ["Sb", "8j", 0.337, 0.837, 0.25]], "relaxed_in": "r²SCAN", "starting_structure": "a calculated one from the Materials Project"}, "values": {"magnetic_order": "antiferromagnetic", "kind_of_order_is_decided_in_this_method": true, "net_moment_μB_per_formula_unit": 0.0, "site_moments_μB": {"Ti1": [0.07, -0.07], "Ti2": [0.28, -0.28], "Cr": [2.6, -2.6]}, "with_spin_orbit": {"sizes_of_spin_moments_μB": {"Ti": {"from": 0.08, "to": 0.28}, "Cr": 2.58}}, "without_it_on_the_same_k_points": {"sizes_of_spin_moments_μB": {"Ti": {"from": 0.08, "to": 0.28}, "Cr": 2.58}}, "list_of_orders": [{"order": "the ground state's order (spins opposed in none of the Cr–Cr pairs at 5.27 Å and all at 7.87 Å)", "energy_meV_per_magnetic_atom": -54}, {"order": "spins opposed in all of the Cr–Cr pairs at 5.27 Å and half at 7.87 Å", "energy_meV_per_magnetic_atom": -13.6}, {"order": "parallel spins on Cr", "energy_meV_per_magnetic_atom": 0}, {"order": "spins opposed in none of the Cr–Cr pairs at 5.27 Å and half at 7.87 Å", "energy_meV_per_magnetic_atom": 2.3}]}, "ground_state": {"method": "r²SCAN", "program": "dft", "energy_above_hull_meV_per_atom": 18}, "notes_on_the_results": {"notes": ["By their coarse meshes of k-points, the list's energies can be several meV off.", "Spins are parallel out to 5.28 Å, and opposed in all of the Cr–Cr pairs at 7.87 Å and in none at 10.49 Å. The spins form alternating (100) layers, 5.2 Å apart.", "This is the lowest state found from five collinear starts. The list's distances and energies, per Cr, are from rougher runs with fewer k-points, on the structure relaxed from parallel spins. With the two compared states relaxed and with the full k-points, this state lies 52 meV per Cr below the state whose large Cr spins are parallel. The list leaves out the state without moments, which lies at +216."]}}